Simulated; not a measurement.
{"formula": "CrCuGa2", "space_group": "P4/mmm", "property": "electric field gradients and quadrupole couplings", "method": {"name": "r²SCAN", "program": "dft", "known_error": "In our tests on 74 crystals, none a known magnet or with a U, 83 quadrupole couplings lay typically 10% from the measured ones, but small ones can be far off, and in four salts with nearly degenerate d orbitals Fe's Mössbauer splittings were mostly 1.6 to 3 times too large."}, "notes": ["The gradients are for atoms at rest. Vzz is the tensor's principal value of largest size. A coupling is the size of eQVzz/h, for the isotope's tabulated quadrupole moment Q (Stone, IAEA, INDC(NDS)-0833, 2021).", "The remaining notes are on the crystal's structure and ground state.", "r²SCAN puts the magnetic metals Cr, Fe and Co too low in energy beside many of their compounds, so one that has been made can seem unstable, most of all where that element is among its competing phases.", "r²SCAN can give a metal moments that are too large, or that the real one lacks, and can choose the wrong order."], "caution": "Some of these results are doubtful; see the notes after them.", "structure": {"cell": {"a": 3.859, "c": 3.699}, "sites": [["Cr", "1a", 0, 0, 0], ["Cu", "1c", 0.5, 0.5, 0], ["Ga", "2e", 0, 0.5, 0.5]], "relaxed_in": "r²SCAN", "starting_structure": "a calculated one from the Alexandria database"}, "values": {"sites": {"Cr": {"Vzz_1e21_V_per_m2": 1.54, "asymmetry": 0.8, "isotope": "53Cr", "quadrupole_coupling_size_MHz": 5.6, "highest_NQR_line_MHz": 3.08}, "Cu": {"Vzz_1e21_V_per_m2": 1.46, "asymmetry": 0.67, "Vzz_axis": "along c", "isotope": "63Cu", "quadrupole_coupling_size_MHz": 7.78, "highest_NQR_line_MHz": 4.17}, "Ga": {"Vzz_1e21_V_per_m2": 5.56, "asymmetry": 0.46, "isotope": "69Ga", "quadrupole_coupling_size_MHz": 23.0, "highest_NQR_line_MHz": 11.9}}}, "ground_state": {"method": "r²SCAN", "program": "dft", "energy_above_hull_meV_per_atom": 49, "magnetic_order": "antiferromagnetic"}, "notes_on_the_results": {"notes": ["By Löwdin's projections, Cu's d orbitals hold 9.70 electrons, and dxy + dx²−y² − (dxz + dyz)/2 − dz² is −0.01, with z along the axis of Vzz. These counts move charge from anions to cations, so they compare only between sites with like neighbours, and to about 0.03 electron. A positive imbalance makes Vzz more positive, but uneven p orbitals, which aren't counted, often outweigh it.", "At Cr and Ga, a coarser mesh of k-points may change the gradient by up to a quarter, or by 0.04 × 10²¹ V/m² where it is small.", "The gradients are those of the magnetic state, whose order, uneven filling of the orbitals or slight distortion can give a site a gradient or an asymmetry that the structure's symmetry forbids. Where it makes a site's atoms differ, the largest is given. Vzz runs from +4.56 to +5.56 at Ga. An NQR line leaves out the hyperfine field of that order, which would split it.", "Where the asymmetry is near 1, Vzz's sign and axis say little.", "The remaining notes are on the crystal's structure and ground state.", "In its magnetic order, a distortion strains the crystal by up to 0.3%, which is averaged out in the structure that is given."]}, "run_times": {"this_property": ["r²SCAN single point with electric field gradients, 2 runs (8 atoms, spin-polarised): 21 s (1,728 k-points) and 56 s (3,584 k-points) on 16 vCPUs (Intel Xeon).", "r²SCAN single point (8 atoms, 2,000 k-points, spin-polarised): 27 s on 16 vCPUs (Intel Xeon).", "Together these used 28 vCPU-minutes."]}}